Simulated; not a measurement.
{"material": "amorphous SiO₂/largely crystalline HfO₂ with an oxide layer of P, at 3.6×10¹⁴ cations/cm²", "family": "thinner and thicker dipole layers between amorphous silica and largely crystalline hafnia", "design": {"dopant": "P", "codopant": null, "share": 50, "cations": 4}, "added_cations_1e14_per_cm2": {"P": 3.63}, "method": "Learned potentials made this structure. NEP89 quenched the two films, and PET-MAD relaxed them, and then, with every mass set to 25 u, melted the middle of the stack at 5000 K, held it at 3200 K for 4.5 ps, cooled it to 1400 K in 9 ps and then to 100 K, and relaxed it. r²SCAN at 500 eV (PAW, Γ point, dipole correction) then relaxed it for up to 12 steps, towards 0.12 eV/Å. Atoms tagged 0 stayed where the potentials put them, and those tagged 2 moved as one body. The undoped stacks' and crystalline oxides' values were calculated beforehand in the DFT code, with the same PAW files. A threshold shift is the vacuum step of a blank, which is the same stack with a layer of HfO₂, less this stack's. In trials with P alone, at eight cations a cell, no chain of bonds joined the silica to the hafnia in 3 of 16 cells. The shift of such a cell is that of two separate faces with the oxide between them, and not of a bonded gate stack. The blank's layer has as many cations as this one. What HSE06 adds to the blank is taken from a blank with eight. No cell was tested for whether bonds still join the silica to the hafnia.", "check_against_measurements": "At this dose the method failed its check. With La, Al and Y, mean shifts from the blank were 0.165 V off, where predicting no shift gives 0.166, though the three came out in the measured order. From the stack with no layer, which wasn't the check's zero, they were 0.05 V off. The measured values were interpolated or scaled from other doses, and the other elements and quantities are unchecked at this one. No measured shift was compared for P.", "limits": "There is no silicon channel, gate metal or fixed charge, and the layer was put at the interface by hand. The potentials have no explicit long-range electrostatics. PET-MAD's energies favour large dipoles more than r²SCAN's do, so it probably exaggerates differences between layers. The slab's free faces can set its gap. The melt's height is fixed by an assumed volume for each oxide, which the added thickness mostly repeats.", "note": "This is one small glass. Its step scatters from glass to glass by 0.6 to 1.2 V, depending on the layer, so only the mean of many is a prediction. A state's shares are as the DFT code divides it among the atoms, and another division would give other shares.", "zero_of_the_shifts": "The blank only adds HfO₂ to HfO₂, which should shift nothing, yet its vacuum step lies 0.21 ± 0.05 V from that of the stack with no layer, for an unknown cause. So the zero of these shifts is unsure by about that much, and those from the blank were mostly more negative than the measured ones.", "threshold_shift_of_all_cells_V": {"mean": -0.43, "standard_error": 0.091, "cells": 123, "mean_from_the_stack_with_no_layer": -0.207}, "r2SCAN": {"vacuum_step_hafnia_less_silica_eV": 0.95, "slab_gap_eV": 2.22, "highest_filled_state_shares": {"O": 0.96, "Si": 0.0, "Hf": 0.04, "P": 0.0}, "lowest_empty_state_shares": {"O": 0.52, "Si": 0.48, "Hf": 0.0, "P": 0.0}, "threshold_shift_V": -1.613, "largest_force_left_eV_per_angstrom": 0.118, "dopants": {"P": {"effective_coordination_number": 3.89, "oxygen_bond_angstrom": 1.533, "share_of_its_oxygens_on_Si": 0.25, "share_of_its_oxygens_on_Hf": 0.69}}, "Si_O_Si_bridges": 42, "oxygens_on_one_Si": 11, "O_O_bonds": 0}, "structure_from_the_learned_potentials": {"cell_angstrom": [10.5, 10.5, 28.0], "elements": "O O O O O O O O O Si O O Si Si O Si Si Si O O O O O O O Si O O O O O Si O O O O O O O O O O Si Si Si O Si O O O Si O O O Si Si O O Si Si Si O Si O Si Si O O Si O Si Si O Hf O O Hf Hf Hf O O Hf Hf O O O O Hf O O O O Hf Hf Hf Hf Hf O O O O Hf Hf O O O Hf O Hf O O O Hf Hf O O Hf O O Hf O Hf O O O Hf Hf O O O O O O Hf O O O O O O O O O O O O O O O O P O O O P P P O", "tags": "01101110110101000101001000100111001000011100110111111101000100000100111121112212122111121122111111222112222212221121222222121221111122122212111111111111111111", "positions_angstrom": [[2.528, 2.356, 7.564], [1.185, 7.098, 10.994], [9.02, 0.525, 10.352], [9.384, 2.866, 5.291], [2.362, 3.07, 12.087], [8.954, 3.134, 10.857], [6.194, 8.862, 14.705], [5.701, 1.542, 7.949], [4.058, 2.145, 10.089], [1.652, 8.04, 9.722], [9.777, 0.232, 5.561], [0.427, 4.688, 11.623], [1.121, 2.605, 8.338], [7.825, 2.232, 13.97], [4.651, 5.591, 5.021], [5.046, 5.304, 8.175], [5.757, 1.38, 6.336], [2.669, 1.997, 10.923], [10.267, 6.33, 7.376], [4.805, 3.459, 14.369], [6.161, 8.542, 7.679], [0.676, 4.146, 8.181], [4.466, 6.962, 11.79], [8.3, 8.687, 6.009], [2.06, 7.514, 8.162], [2.782, 2.344, 5.945], [2.73, 0.618, 11.744], [6.246, 7.569, 5.236], [6.214, 5.723, 7.144], [0.466, 9.16, 9.825], [3.126, 8.551, 10.101], [9.431, 4.654, 11.061], [2.756, 3.814, 5.257], [6.211, 10.37, 5.862], [6.719, 1.877, 10.204], [10.495, 1.789, 7.496], [9.468, 9.701, 8.015], [2.093, 6.323, 5.852], [4.251, 1.66, 5.723], [5.6, 8.786, 10.255], [1.413, 2.094, 9.847], [8.161, 8.628, 9.741], [6.706, 8.83, 6.182], [8.045, 3.649, 5.877], [4.413, 7.612, 10.382], [1.873, 0.11, 14.356], [3.29, 5.213, 5.84], [8.502, 6.537, 14.256], [7.844, 1.478, 12.536], [4.8, 6.575, 9.17], [2.456, 10.041, 12.914], [5.564, 3.995, 8.971], [3.744, 9.157, 13.181], [6.852, 1.472, 14.967], [1.117, 7.121, 6.891], [8.117, 1.759, 10.986], [1.428, 1.684, 5.296], [7.371, 4.934, 5.049], [9.78, 4.975, 8.143], [1.572, 4.312, 12.73], [6.162, 5.963, 5.538], [6.855, 2.518, 5.901], [9.676, 9.382, 6.444], [8.59, 4.231, 7.317], [10.389, 1.69, 5.865], [6.699, 8.616, 9.176], [3.717, 4.89, 7.37], [0.492, 8.458, 6.199], [9.469, 9.694, 9.584], [9.306, 5.378, 9.615], [5.464, 2.416, 9.331], [0.582, 7.777, 12.389], [3.555, 9.024, 22.979], [5.083, 7.712, 13.555], [10.416, 4.944, 19.258], [9.285, 2.423, 14.555], [1.806, 2.624, 22.549], [1.806, 7.873, 22.546], [10.379, 3.35, 15.88], [7.058, 6.584, 22.915], [3.6, 0.351, 19.293], [3.555, 5.209, 21.448], [5.306, 7.872, 22.547], [1.886, 3.022, 18.421], [9.74, 2.421, 17.651], [7.022, 10.393, 19.337], [6.332, 4.102, 16.618], [0.059, 10.459, 21.448], [7.237, 3.806, 13.876], [5.826, 5.732, 14.187], [0.054, 3.774, 22.972], [5.304, 9.339, 21.159], [5.394, 2.303, 15.986], [5.469, 1.128, 18.906], [8.691, 3.997, 18.613], [1.748, 4.968, 18.476], [8.725, 0.747, 18.522], [7.216, 7.279, 16.833], [0.057, 6.585, 22.915], [3.557, 1.334, 22.921], [1.806, 4.088, 21.157], [7.348, 5.701, 15.79], [5.339, 4.625, 18.424], [8.808, 9.343, 21.155], [1.808, 1.362, 20.967], [8.809, 6.614, 20.961], [8.806, 2.622, 22.541], [0.057, 9.026, 22.973], [1.819, 1.123, 18.788], [7.053, 3.772, 22.968], [5.302, 1.36, 20.961], [7.057, 1.333, 22.912], [6.628, 9.203, 16.55], [1.887, 5.99, 14.941], [5.306, 6.611, 20.963], [0.077, 0.227, 19.253], [5.304, 2.623, 22.542], [8.805, 4.091, 21.154], [8.811, 1.363, 20.959], [0.055, 5.208, 21.447], [1.808, 6.61, 20.963], [7.056, 10.456, 21.446], [1.469, 2.208, 15.582], [3.556, 3.775, 22.974], [7.095, 5.08, 19.235], [7.055, 5.208, 21.446], [3.556, 10.457, 21.452], [1.183, 4.89, 16.533], [8.918, 4.732, 16.695], [5.664, 0.491, 17.046], [2.698, 5.367, 13.237], [3.583, 5.12, 19.284], [1.809, 9.337, 21.155], [8.807, 7.875, 22.543], [7.381, 2.388, 18.737], [3.556, 6.583, 22.918], [0.056, 1.333, 22.918], [5.303, 4.089, 21.152], [4.8, 6.012, 17.053], [7.056, 9.024, 22.972], [4.691, 2.772, 17.986], [4.591, 8.502, 17.156], [2.003, 0.231, 16.91], [8.354, 10.126, 16.99], [8.422, 5.528, 11.993], [0.816, 7.189, 13.867], [0.73, 4.321, 14.145], [2.476, 6.893, 17.212], [9.436, 7.787, 12.232], [5.534, 4.252, 12.032], [2.297, 0.943, 15.594], [3.697, 7.158, 15.163], [6.984, 7.535, 12.47], [3.751, 1.282, 15.408], [5.735, 4.295, 13.478], [8.285, 6.87, 12.79], [3.909, 7.231, 16.756], [1.12, 9.279, 12.403]]}, "structure_after_r2SCAN": {"cell_angstrom": [10.5, 10.5, 28.0], "elements": "O O O O O O O O O Si O O Si Si O Si Si Si O O O O O O O Si O O O O O Si O O O O O O O O O O Si Si Si O Si O O O Si O O O Si Si O O Si Si Si O Si O Si Si O O Si O Si Si O Hf O O Hf Hf Hf O O Hf Hf O O O O Hf O O O O Hf Hf Hf Hf Hf O O O O Hf Hf O O O Hf O Hf O O O Hf Hf O O Hf O O Hf O Hf O O O Hf Hf O O O O O O Hf O O O O O O O O O O O O O O O O P O O O P P P O", "tags": "01101110110101000101001000100111001000011100110111111101000100000100111121112212122111121122111111222112222212221121222222121221111122122212111111111111111111", "positions_angstrom": [[2.528, 2.356, 7.564], [1.221, 6.844, 10.913], [8.956, 0.328, 10.327], [9.384, 2.866, 5.291], [2.361, 2.803, 12.122], [9.048, 2.942, 10.796], [6.286, 8.398, 14.849], [5.701, 1.542, 7.949], [4.07, 2.06, 10.073], [1.66, 7.911, 9.748], [9.777, 0.232, 5.561], [0.49, 4.494, 11.629], [1.121, 2.605, 8.338], [7.958, 1.946, 13.921], [4.651, 5.591, 5.021], [5.046, 5.304, 8.175], [5.757, 1.38, 6.336], [2.684, 1.822, 10.894], [10.267, 6.33, 7.376], [4.948, 3.079, 14.327], [6.161, 8.542, 7.679], [0.676, 4.146, 8.181], [4.51, 6.7, 11.762], [8.3, 8.687, 6.009], [2.06, 7.514, 8.162], [2.782, 2.344, 5.945], [2.761, 0.381, 11.601], [6.246, 7.569, 5.236], [6.214, 5.723, 7.144], [0.415, 8.961, 9.828], [3.131, 8.419, 10.157], [9.496, 4.466, 11.054], [2.756, 3.814, 5.257], [6.211, 10.37, 5.862], [6.752, 1.848, 10.151], [10.495, 1.789, 7.496], [9.468, 9.701, 8.015], [2.093, 6.323, 5.852], [4.251, 1.66, 5.723], [5.626, 8.709, 10.32], [1.432, 2.029, 9.819], [8.162, 8.395, 9.642], [6.706, 8.83, 6.182], [8.045, 3.649, 5.877], [4.444, 7.529, 10.454], [1.974, -0.204, 14.209], [3.29, 5.213, 5.84], [8.596, 6.286, 14.253], [7.835, 1.274, 12.458], [4.912, 6.606, 9.146], [2.601, 9.776, 12.78], [5.526, 3.983, 8.972], [3.948, 8.971, 13.052], [7.047, 1.151, 14.94], [1.117, 7.121, 6.891], [8.13, 1.617, 10.933], [1.428, 1.684, 5.296], [7.371, 4.934, 5.049], [9.78, 4.975, 8.143], [1.602, 4.06, 12.766], [6.162, 5.963, 5.538], [6.855, 2.518, 5.901], [9.676, 9.382, 6.444], [8.59, 4.231, 7.317], [10.389, 1.69, 5.865], [6.658, 8.424, 9.188], [3.717, 4.89, 7.37], [0.492, 8.458, 6.199], [9.431, 9.506, 9.572], [9.331, 5.271, 9.643], [5.471, 2.397, 9.342], [0.671, 7.487, 12.363], [3.634, 8.297, 22.869], [5.176, 7.437, 13.575], [10.463, 4.267, 19.176], [9.465, 2.072, 14.384], [1.885, 1.896, 22.438], [1.885, 7.145, 22.436], [10.495, 2.901, 15.832], [7.136, 5.856, 22.805], [3.712, -0.252, 19.161], [3.634, 4.481, 21.338], [5.385, 7.144, 22.437], [1.954, 2.374, 18.341], [9.79, 1.861, 17.514], [7.066, 9.731, 19.159], [6.455, 3.682, 16.565], [0.138, 9.731, 21.338], [7.369, 3.524, 13.868], [5.906, 5.403, 14.151], [0.132, 3.047, 22.862], [5.383, 8.611, 21.049], [5.521, 1.862, 15.93], [5.571, 0.614, 18.814], [8.735, 3.413, 18.501], [1.809, 4.304, 18.472], [8.833, 0.165, 18.467], [7.278, 6.711, 16.907], [0.136, 5.857, 22.805], [3.636, 0.607, 22.811], [1.885, 3.36, 21.047], [7.494, 5.257, 15.727], [5.403, 4.205, 18.318], [8.887, 8.615, 21.045], [1.887, 0.634, 20.857], [8.888, 5.886, 20.851], [8.885, 1.894, 22.431], [0.136, 8.298, 22.862], [1.919, 0.468, 18.699], [7.132, 3.045, 22.858], [5.381, 0.632, 20.851], [7.136, 0.605, 22.802], [6.744, 8.681, 16.711], [1.915, 5.689, 15.0], [5.385, 5.883, 20.853], [0.172, -0.426, 19.135], [5.383, 1.895, 22.432], [8.884, 3.364, 21.044], [8.89, 0.635, 20.849], [0.134, 4.48, 21.336], [1.887, 5.882, 20.853], [7.135, 9.729, 21.336], [1.651, 1.865, 15.474], [3.635, 3.048, 22.864], [7.168, 4.474, 19.16], [7.134, 4.48, 21.336], [3.635, 9.73, 21.342], [1.32, 4.407, 16.532], [9.041, 4.247, 16.606], [5.787, 0.036, 16.932], [2.764, 5.057, 13.306], [3.641, 4.525, 19.198], [1.888, 8.609, 21.045], [8.886, 7.147, 22.433], [7.482, 1.773, 18.699], [3.634, 5.856, 22.808], [0.135, 0.606, 22.808], [5.382, 3.362, 21.042], [4.723, 5.517, 16.926], [7.135, 8.296, 22.862], [4.843, 2.307, 17.923], [4.683, 8.003, 17.246], [2.085, -0.216, 16.733], [8.504, 9.56, 16.916], [8.465, 5.28, 12.006], [0.917, 6.898, 13.829], [0.726, 4.066, 14.15], [2.477, 6.558, 17.064], [9.521, 7.526, 12.215], [5.647, 3.93, 12.009], [2.425, 0.567, 15.472], [3.769, 6.882, 15.099], [7.067, 7.307, 12.478], [3.893, 0.849, 15.305], [5.839, 3.969, 13.459], [8.364, 6.632, 12.797], [3.947, 6.825, 16.697], [1.291, 8.953, 12.298]]}, "run_times": ["melt and quench of 2 cells with the learned potential PET-MAD, 64 runs (158 atoms): 2,179 to 6,415 s each on 4 vCPUs (AMD EPYC, Intel Xeon).", "r²SCAN relaxation, 128 runs (158 atoms): 103 to 735 s each on 16 vCPUs (AMD EPYC, Intel Xeon).", "HSE06 single point, 4 runs (158 atoms): 361 to 470 s each on 16 vCPUs (AMD EPYC)."]}